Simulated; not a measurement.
{"formula": "Sc2Mg3AgAu2", "space_group": "P-4m2", "property": "electric field gradients and quadrupole couplings", "method": {"name": "r²SCAN", "program": "dft", "known_error": "These runs use's own PAW data, which differ from the ground state's."}, "notes": ["The gradients are for atoms at rest. Vzz is the tensor's principal value of largest size. A coupling is the size of eQVzz/h, for the isotope's tabulated quadrupole moment Q (Stone, IAEA, INDC(NDS)-0833, 2021). A site's number counts its element's sites in the structure's order.", "Spin–orbit coupling is left out, which can move the gradients at and beside Au. In our tests it moved some heavy elements' by next to nothing, and Bi's in Bi₂Se₃ by over half."], "values": {"sites": {"Sc": {"Vzz_1e21_V_per_m2": -0.49, "asymmetry": 0.66, "isotope": "45Sc", "quadrupole_coupling_size_MHz": 2.62, "highest_NQR_line_MHz": 0.536}, "Mg1": {"Vzz_1e21_V_per_m2": 0.0}, "Mg2": {"Vzz_1e21_V_per_m2": -0.15, "asymmetry": 0.62, "isotope": "25Mg", "quadrupole_coupling_size_MHz": 0.733, "highest_NQR_line_MHz": 0.207}, "Ag": {"Vzz_1e21_V_per_m2": 0.76, "asymmetry": 0.0}, "Au1": {"Vzz_1e21_V_per_m2": 12.0, "asymmetry": 0.0, "Vzz_axis": "along c", "isotope": "197Au", "quadrupole_coupling_size_MHz": 159, "highest_NQR_line_MHz": 79.4}, "Au2": {"Vzz_1e21_V_per_m2": -12.2, "asymmetry": 0.0, "Vzz_axis": "along c", "isotope": "197Au", "quadrupole_coupling_size_MHz": 162, "highest_NQR_line_MHz": 80.8}}}, "structure": {"cell": {"a": 4.742, "c": 6.718}, "sites": [["Sc", "2g", 0, 0.5, 0.2603], ["Mg", "1a", 0, 0, 0], ["Mg", "2g", 0, 0.5, 0.7447], ["Ag", "1c", 0.5, 0.5, 0.5], ["Au", "1b", 0.5, 0.5, 0], ["Au", "1d", 0, 0, 0.5]], "relaxed_in": "r²SCAN", "starting_structure": "a calculated one from the Open Quantum Materials Database"}, "ground_state": {"method": "r²SCAN", "program": "dft", "energy_above_hull_meV_per_atom": 56, "magnetic_order": "none"}, "notes_on_the_results": {"notes": ["By Löwdin's projections in the DFT code, Au1's d orbitals hold 9.68 electrons, and dxy + dx²−y² − (dxz + dyz)/2 − dz² is −0.01, with z along the axis of Vzz; Au2's d orbitals hold 9.67 electrons, and dxy + dx²−y² − (dxz + dyz)/2 − dz² is +0.01, with z along the axis of Vzz. These counts move charge from anions to cations, so they compare only between sites with like neighbours, and to about 0.03 electron. A positive imbalance makes Vzz more positive, but uneven p orbitals, which aren't counted, often outweigh it.", "At Mg1, Vzz is under 0.005 in size, and is counted as zero.", "The gradient at Au1 and Au2 is less sure than the known error says. Those of linear gold(I) were 11 to 38% too small, and those of square-planar gold(III) up to 1.9 mm/s off, most of all where the measured one is near zero.", "At Sc, Mg2 and Ag, a coarser mesh of k-points may change the gradient by up to a quarter, or by 0.04 × 10²¹ V/m² where it is small."]}, "run_times": {"this_property": ["r²SCAN single point with electric field gradients (8 atoms, 2,592 k-points): 77 s on 4 vCPUs (Intel Xeon).", "r²SCAN single point with electric field gradients on a coarser k-mesh as a check (8 atoms, 1,210 k-points): 92 s on 4 vCPUs (Intel Xeon).", "r²SCAN single point (8 atoms, 576 k-points): 38 s on 4 vCPUs (AMD EPYC).", "Together these used 14 vCPU-minutes."]}}